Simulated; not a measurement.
{"formula": "PtSi", "space_group": "Pnma", "property": "Seebeck coefficient against doping and temperature", "of": {"carriers": "holes"}, "method": {"name": "Boltzmann equation at a constant relaxation time, on r²SCAN's bands with spin–orbit coupling", "program": "The DFT code and BoltzTraP2 26.3.1", "known_error": "In our tests on six undoped semimetals at 300 K, it had the wrong sign in four, and missed the measured coefficients by 9 to 177 μV/K. In later tests with the DFT code on ScAs and WSi₂, whose bands overlap by over 1 eV, it had the right signs, and missed their small coefficients by up to 7 μV/K. Our only test on a doped crystal whose bands overlap by over 0.1 eV in r²SCAN was Cu₃SbSe₄, which is really a semiconductor, and there it missed measured coefficients by up to 340 μV/K."}, "notes": ["Each mass is that of one parabolic band with as many holes and the same conductivity or Seebeck coefficient. Those are of the holes alone, and count the undoped crystal's own among them.", "The values without an axis are for grains of all orientations side by side.", "While one sign of carrier conducts, the coefficient depends on how the relaxation time changes with energy, and not on its length. The second set of values has scattering in proportion to the density of states, which in doped crystals missed measurements by more, nearly always falling short, and sometimes had the wrong sign. Among undoped semimetals it had the measured sign in CoSi, NbP, NbAs, TaAs and ScAs, but on r²SCAN's bands not in Fe₂VAl.", "Doping only moves the Fermi level in the static crystal's bands, which is crude at 10²¹ per cm³. Phonon drag and polarons are left out, and whether the crystal can be so doped or so heated isn't calculated."], "caution": "Some of these results are doubtful; see the notes after them.", "values": {"seebeck_coefficient_microvolt_per_K": null}, "structure": {"cell": {"a": 5.616, "b": 3.61, "c": 5.95}, "sites": [["Pt", "4c", 0.0069, 0.25, 0.1938], ["Si", "4c", 0.3223, 0.25, 0.9176]], "relaxed_in": "r²SCAN", "starting_structure": "a measured one from the Crystallography Open Database"}, "ground_state": {"method": "r²SCAN", "program": "dft", "energy_above_hull_meV_per_atom": 0, "magnetic_order": "none"}, "notes_on_the_results": {"notes": ["The interpolation misses further points by about 15 meV and puts a band edge 46 meV beyond every calculated level, which is more than our check allows. So the figures are only a guide, and aren't counted as this crystal's values.", "The undoped crystal's own electrons and holes change the coefficient by 10 μV/K or more up to 10²¹ per cm³ at 300 K, up to 10²¹ at 600 K and up to 10²¹ at 900 K, and the second set's often at heavier doping and lower temperature too. Those values, of which some even have their sign reversed, hang on the overlap, and on giving electrons and holes the same relaxation time.", "The bands have an overlap of 1.70 eV, against an overlap of 1.68 eV without spin–orbit coupling. A narrow gap or an overlap can change much with the method, and these results with it.", "Within 0.3 eV of their top, the valence bands have maxima at a point near k = (0.43, 0, 0.28) (4 valleys). Here k is in the reciprocal axes of the conventional cell. Valleys with a barrier of under 15 meV between them count as one.", "BoltzTraP2 interpolated the bands from 832 k-points that symmetry leaves distinct, and misses further points in and around the overlap by about 15 meV.", "If the real crystal has a gap, even HSE06 may leave it too narrow or closed, since the structure was relaxed without one, which can move the bonds that set it.", "The undoped values hang on the overlap, and the coefficient above all on the assumption that electrons and holes have the same relaxation time. At 300 K the two sets disagree even in its sign, so the bands alone don't settle it.", "No doping that was calculated gives the coefficient the carriers' own sign, so they have no power factor."]}, "run_times": {"this_property": ["r²SCAN+SOC single point with band energies, 4 runs (8 atoms, 400 k-points): from 14 s (bands at 69 k-points) to 35 s (bands at 293 k-points) on 16 vCPUs (AMD EPYC), summing to 1.7 min.", "BoltzTraP2, band interpolation and Boltzmann transport (8 atoms, 10 bands, 832 irreducible k-points): 35 s on 4 vCPUs (Intel Xeon).", "BoltzTraP2, band interpolation and search for valleys (8 atoms, 10 bands, 832 irreducible k-points): 30 s on 4 vCPUs (Intel Xeon).", "Together these used 32 vCPU-minutes."]}}